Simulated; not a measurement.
{"formula": "Cr2FeIr3", "space_group": "Cmmm", "property": "plasma frequency and Fermi velocity", "method": {"name": "r²SCAN", "program": "The DFT code and BoltzTraP2 26.3.1", "known_error": "In our tests on 28 metals, its plasma frequencies missed the measured ones by 13% in the median and were mostly too high, most of all in the magnets Fe and FeSn, at 1.7 and 2.6 times the measured."}, "notes": ["BoltzTraP2 interpolated the bands from 1469 irreducible k-points. The sums over the Fermi surface are at 300 K, without spin–orbit coupling. The plasma frequency is Drude's, unscreened. All electrons are taken to have one mean free path λ, which isn't calculated. Correlations that make electrons heavier are left out.", "These are the figures of the magnetic order that is given, and can change much with that order.", "The remaining notes are on the crystal's structure and ground state.", "r²SCAN can give a metal moments that are too large, or that the real one lacks, and can choose the wrong order.", "r²SCAN's large moments on Cr made several metals' volumes over 5% too large in our tests."], "structure": {"cell": {"a": 3.833, "b": 11.495, "c": 3.653}, "sites": [["Cr", "4i", 0, 0.3329, 0], ["Fe", "2a", 0, 0, 0], ["Ir", "2c", 0.5, 0, 0.5], ["Ir", "4j", 0, 0.1645, 0.5]], "relaxed_in": "r²SCAN", "starting_structure": "a calculated one from the Alexandria database"}, "values": {"plasma_frequency_eV": 4.03, "rms_fermi_velocity_1e5_m_per_s": 3.62, "resistivity_times_mean_free_path_1e-16_ohm_m2": 11.7, "lowest_plasma_frequency_eV": 3.17, "highest_plasma_frequency_eV": 4.72, "resistivity_times_mean_free_path_along_best_axis_1e-16_ohm_m2": 8.7, "resistivity_times_mean_free_path_along_worst_axis_1e-16_ohm_m2": 18.7}, "ground_state": {"method": "r²SCAN", "program": "dft", "energy_above_hull_meV_per_atom": 0, "magnetic_order": "antiferromagnetic"}, "notes_on_the_results": {"notes": ["The plasma frequency is 4.72 eV along a, 4.05 along c and 3.17 along b, with a root mean square of 4.03. On their own k-mesh, these sums have 0.64 states per eV and atom at the Fermi level.", "The resistivity times λ is 8.70 × 10⁻¹⁶ Ω m² along a, 11.2 along c and 18.7 along b, with a harmonic mean of 11.7."]}, "run_times": {"this_property": ["r²SCAN single point with band energies, 11 runs (12 atoms, 540 k-points, spin-polarised): from 23 s (bands at 90 k-points) to 41 s (bands at 320 k-points) on 16 vCPUs (AMD EPYC), summing to 6.0 min.", "BoltzTraP2, band interpolation and Boltzmann transport, 4 runs (12 atoms): from 5 s (26 bands, 90 irreducible k-points) to 21 s (28 bands, 1,469 irreducible k-points) on 4 vCPUs (AMD EPYC), summing to 39 s.", "Together these used 98 vCPU-minutes."]}}